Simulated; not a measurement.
{"formula": "MnCoAl12", "space_group": "Amm2", "property": "surface energy and work function", "of": {"face": "(1 0 0)", "terminations": ["CoAl2, with Al at 1.33 Å beneath it as cut", "Al, with 2 Al at 0.83 Å beneath it as cut"]}, "method": {"name": "r²SCAN on a slab", "program": "dft", "known_error": "In our r²SCAN tests on four faces of Fe and Ni, work functions were 0.25 to 1.0 eV too low, and Fe's mean surface energy matched measurement; other magnets' are untested."}, "notes": ["The slab was started in the crystal's magnetic order, and no other was tried at the face.", "The surface stress is rough: in our test on one face of a metal, it went from 0.8 to 1.9 N/m with the mesh and the thickness.", "The moments are sizes, for each element's outermost atoms, however deep those lie. Each is within a sphere whose radius is about 0.4 of its atom's shortest bond, so a change in that bond at the face changes the value by that alone.", "The cut breaks 37.7 Al–Al (2.65 to 2.98 Å) and 12.6 Co–Al (2.42 to 2.54 Å) bonds per nm², for the two new faces together.", "The slab's two sides differ, so its energy and stress are their means, and any pair of numbers is in the order of the terminations.", "The slab is bare and stoichiometric. A learned potential (PET-OMat) chose its cut and starting positions, from which r²SCAN relaxed it, with its middle held. A reconstruction may have been missed, and no other thickness was tried.", "The remaining notes are on the crystal's structure and ground state.", "r²SCAN puts the magnetic metals Cr, Fe and Co too low in energy beside many of their compounds, so one that has been made can seem unstable, most of all where that element is among its competing phases.", "r²SCAN can give a metal moments that are too large, or that the real one lacks, and can choose the wrong order."], "structure": {"cell": {"a": 8.694, "b": 7.412, "c": 6.443}, "sites": [["Mn", "2a", 0, 0, 0], ["Co", "2b", 0.5, 0, 0.0728], ["Al", "4c", 0.1512, 0, 0.6813], ["Al", "4c", 0.3476, 0, 0.3867], ["Al", "4d", 0, 0.1811, 0.3291], ["Al", "4e", 0.5, 0.1824, 0.7432], ["Al", "8f", 0.252, 0.1772, 0.0322]], "relaxed_in": "r²SCAN", "starting_structure": "a guess, made by putting other elements into another crystal's structure, and relaxing or resizing it with learned potentials", "slab": {"atoms": 56, "thickness_A": 17.4, "surface_cell": {"a": 6.44, "b": 7.41, "gamma": 90.0}}}, "values": {"mean_surface_energy_J_per_m2": 1.39, "work_function_eV": [4.54, 4.02], "mean_tensile_surface_stress_averaged_over_directions_N_per_m": 1.5, "outer_atoms_move_out_from_slab_middle_A": [{"Co": -0.19, "Al": 0.05}, {"Al": -0.08}], "moment_within_spheres_of_topmost_atoms_μB": [{"Mn": 1.13}, {"Mn": 1.9}], "their_moment_within_spheres_in_the_crystal_μB": [{"Mn": 1.22}, {"Mn": 1.22}]}, "ground_state": {"method": "r²SCAN", "program": "dft", "energy_above_hull_meV_per_atom": 27, "magnetic_order": "antiferromagnetic"}, "notes_on_the_results": {"notes": ["Another cut of this face gives 1.32 J/m², as the mean of its two sides."]}, "run_times": {"this_property": ["The learned potential PET-OMat, first guess at the structure, which DFT may not use (28 atoms): 9 s on 4 vCPUs (AMD EPYC).", "The learned potential PET-OMat, screening and relaxations of candidate slabs, 5 runs: from 41 s (at most 96 atoms, 1 face) to 3.0 min (at most 200 atoms, 6 faces) on 16 vCPUs (AMD EPYC), summing to 8.6 min.", "r²SCAN relaxation in a fixed cell, 5 runs (spin-polarised, cell with vacuum): from 1.9 min (56 atoms, 30 k-points, 5 steps) to 3.1 min (84 atoms, 16 k-points, 6 steps) on 16 vCPUs (AMD EPYC), summing to 13 min.", "r²SCAN single point, 8 runs (spin-polarised): from 2.0 min (28 atoms, 504 k-points) to 4.7 min (84 atoms, 36 k-points, cell with vacuum) on 16 vCPUs (AMD EPYC), summing to 26 min.", "Together these used 13 vCPU-hours.", "These runs were for 5 cuts of its faces together."]}}